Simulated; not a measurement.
{"formula": "Ce5C2Cl9", "space_group": "P-1", "property": "effective masses", "method": {"name": "r²SCAN+U without spin–orbit coupling or phonons, as the bare bands' conductivity masses, averaged over each edge's carriers at 300 K", "program": "The DFT code and BoltzTraP2 26.3.1"}, "notes": ["A carrier's mass is the harmonic mean over directions.", "The distance to the next band is the least at one k-point, among the states within 0.1 eV of the edge.", "A density-of-states mass is that of one band with both spins which would hold as many carriers.", "The moments are held in their order, which a real crystal may have lost at 300 K. Another order, even of nearly the same energy, can halve or double a heavy mass.", "Values are capped at 50 mₑ. A heavier mass is only rough, and the interpolation's noise can make it far too light.", "These masses can depend strongly on the U, and with the same U two codes differed by a quarter in one of our tests. Real carriers in such a crystal may hop as small polarons, which are left out.", "Coordinates of k are in the reciprocal axes of the conventional cell.", "The remaining notes are on the crystal's structure and ground state.", "In our tests on UO₂, CeO₂ and CeF₃, the gap in r²SCAN+U was about 1 to 3 eV too narrow (against the measured gaps in Chen and Kaltsoyannis, J. Phys. Chem. C 126, 11426, 2022; Lukens et al., Chemical Science, 2023; and Itoh et al., Journal of Luminescence, 2009).", "r²SCAN+U can choose the wrong magnetic order, or give one to a crystal that really has none."], "caution": "Some of these results are doubtful; see the notes after them.", "values": {"electron_mass_mₑ": "over 50", "electron_masses_by_direction_mₑ": {"at 19° from [011]": "over 50", "at 6° from [01−1]": "over 50", "at 14° from the normal to the bc plane": "over 50"}, "electron_density_of_states_mass_mₑ": 18, "effective_density_of_conduction_states_at_300_K_per_cm3": 2e+21, "conduction_bottom_at": "zone-boundary point k = (0.5, 0, 0)", "distance_to_the_next_conduction_band_of_its_spin_eV": 0.0, "distance_to_the_conduction_bottom_of_the_other_spin_eV": 0.02, "hole_mass_mₑ": 17, "hole_masses_by_direction_mₑ": {"at 8° from c": 7.4, "at 15° from the normal to the ac plane": 37, "at 15° from a": "over 50"}, "hole_density_of_states_mass_mₑ": 11, "effective_density_of_valence_states_at_300_K_per_cm3": 9e+20, "valence_top_at": "zone-boundary point k = (0.5, −0.5, 0)", "distance_to_the_next_valence_band_of_its_spin_eV": 0.0, "distance_to_the_valence_top_of_the_other_spin_eV": 0.01}, "structure": {"cell": {"a": 8.673, "b": 8.816, "c": 11.936, "alpha": 90.64, "beta": 84.64, "gamma": 120.97}, "sites": [["Ce", "2i", 0.1131, 0.2942, 0.5069], ["Ce", "2i", 0.1526, 0.7337, 0.7414], ["Ce", "2i", 0.1932, 0.3965, 0.9932], ["Ce", "2i", 0.2099, 0.1122, 0.2166], ["Ce", "2i", 0.3937, 0.6288, 0.2699], ["C", "2i", 0.1413, 0.3274, 0.3105], ["C", "2i", 0.1608, 0.3575, 0.188], ["Cl", "1a", 0, 0, 0], ["Cl", "1h", 0.5, 0.5, 0.5], ["Cl", "2i", 0.0303, 0.6586, 0.2579], ["Cl", "2i", 0.1926, 0.1053, 0.7231], ["Cl", "2i", 0.1792, 0.7197, -0.0224], ["Cl", "2i", 0.226, 0.6743, 0.5046], ["Cl", "2i", 0.2166, 0.0415, 0.4479], ["Cl", "2i", 0.4185, 0.5785, 0.7701], ["Cl", "2i", 0.4534, 0.2841, -0.0305], ["Cl", "2i", 0.4742, 0.9894, 0.2299]], "relaxed_in": "r²SCAN+U (U = 1 eV on Ce)", "starting_structure": "a calculated one from the Materials Project"}, "ground_state": {"method": "r²SCAN+U", "program": "dft", "energy_above_hull_meV_per_atom": 0, "magnetic_order": "ferrimagnetic", "kind_of_order_is_decided_in_this_method": false}, "notes_on_the_results": {"notes": ["Electrons, whose edge lies at the zone-boundary point k = (0.5, 0, 0): 130 mₑ at 19° from [011], 210 at 6° from [01−1] and 240 at 14° from the normal to the bc plane, with a harmonic mean of 180. Their density-of-states mass, that of one band with both spins which would hold as many carriers as all their valleys do, is 18.3 mₑ. At the edge's own wavevector, the next band of its spin lies 0.03 eV higher. Among the states within 0.1 eV of the edge, that vertical distance falls to zero. The other spin's edge lies about 0.02 eV higher.", "Holes, whose edge lies at the zone-boundary point k = (0.5, −0.5, 0): 7.42 mₑ at 8° from c, 36.6 at 15° from the normal to the ac plane and 110 at 15° from a, with a harmonic mean of 17.5. Their density-of-states mass, that of one band with both spins which would hold as many carriers as all their valleys do, is 10.9 mₑ. At the edge's own wavevector, the next band of its spin lies 0.06 eV lower. Among the states within 0.1 eV of the edge, that vertical distance falls to zero. The other spin's edge lies about 0.01 eV lower.", "HSE06 puts the valence top at Γ, so the holes' masses may differ from these.", "The conduction band may be cerium's 4f, which r²SCAN misplaces.", "The remaining notes are on the crystal's structure and ground state.", "The crystal's relaxation moved far from the starting structure.", "The magnetic order is undecided, since the lowest states are too close to rank with confidence."], "on_the_method": {"known_error": "We have no test on magnets or on bands as narrow as its electrons' and holes', whose masses depend strongly on the functional and the U, and whose real carriers often hop as small polarons."}}, "run_times": {"this_property": ["r²SCAN+U single point with band energies, 4 runs (32 atoms, 75 k-points, spin-polarised): from 36 min (bands at 256 k-points) to 45 min (bands at 320 k-points) on 16 vCPUs (AMD EPYC), summing to 2.8 h.", "BoltzTraP2, band interpolation and Boltzmann transport (32 atoms, 48 bands, 254 irreducible k-points): 7 s on 4 vCPUs (AMD EPYC).", "Together these used 45 vCPU-hours."]}}